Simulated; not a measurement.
{"property": "adsorption energy", "adsorbate": "pyridine", "adsorbate_name": "pyridine", "adsorbate_formula": "C5H5N", "surface": "bare anatase TiO₂(101)", "series": ["Adsorption of aromatic rings on bare anatase TiO₂(101), changing the ring", "Adsorption of pyridine on bare oxides, changing the oxide", "Adsorption of pyridine on bare TiO₂ and SrTiO₃, changing the form and face"], "definition": "The energy of the slab with one adsorbate, less those of the relaxed clean slab and the free adsorbate, so that a negative one means binding. It has no zero-point, thermal or spin–orbit term.", "method": "Plane-wave PAW DFT, with a dipole correction and Gaussian smearing of 0.01 eV, extrapolated to none. r²SCAN+rVV10 relaxed the slabs at a cutoff of 570 eV with the Γ point. rev-vdW-DF2, RPBE-D3, HSE06-D3 and ωB97M-V are self-consistent single points on those structures, at 510 eV (570 for ωB97M-V). D3 is the dftd3 library's, with zero damping for RPBE and Becke–Johnson damping for HSE06. The free adsorbate is in a box, at Γ, relaxed from a conformer that the learned potential OrbMol chose. The DFT code's cutoffs are the middle of a smooth edge, and its single points have its search for lower electronic states. The slab's runs have no spin, and that with the adsorbate was tested for a magnetic state.", "slab": "The slab was cut from the bulk crystal, with 4 corrugated layers, of which the lowest is held. Its back is bare and relaxed. Its cell has 96 O and 48 Ti, and one adsorbate on one side, which is 0.86 per nm².", "search": "The learned potential PET-MAD with D3 and another learned potential proposed poses from 240 starts and 64 further moves. DFT took a few steps in 10 trials, and went on to relax 5. The search was for the whole molecule, and didn't look for its reactions, whose products may lie much lower. Starts were put in contact, so a barrier may lie between the gas and a structure here.", "known_errors": "Against 25 measured energies of small molecules on bare MgO, TiO₂ and ZnO, r²SCAN+rVV10 passed our check. It missed them by 0.12 eV on average (20% of their mean), always binding too strongly, and changes between like cases by 0.08 eV (23%). The other methods' errors in the energies were 9% in rev-vdW-DF2, 17% in RPBE-D3, 24% in HSE06-D3 and 19% in ωB97M-V. In 76 adsorptions of molecules on silicon and, less often, its oxide and nitride, mostly weak ones, the mean differences from our values corrected to CCSD(T) were 8% (0.05 eV) for r²SCAN+rVV10, 10% for rev-vdW-DF2, 12% for ωB97M-V, 15% for RPBE-D3 and 17% for HSE06-D3. In 70 random cases, two searches that were at least as thorough as this one differed by over 0.05 eV in five (by up to 1.2 eV, or about 50%), and in a sixth only one of them found a minimum with the molecule whole. So a lower structure is missed in a few per cent or more. In 25 cases, 1.3 to 2 times the area moved the energy by 0.02 eV on average (1%), and 0.19 at most. In 27 cases on nine crystalline faces, a slab half as thick again moved it by 0.01 eV on average (1%) and 0.08 at most, but on rutile TiO₂(110) the thickness moved it by up to 0.3 eV (12%).", "adsorption_energy_eV": {"r²SCAN+rVV10": -1.35, "rev-vdW-DF2": -1.19, "RPBE-D3": -1.14, "HSE06-D3": -1.43, "ωB97M-V": -1.38}, "agreement": "The 5 functionals agree on the sign. They span 0.29 eV, or 21% of r²SCAN+rVV10's value.", "log10_of_the_desorption_rate_per_s": {"about": "Only an estimate, which takes the binding energy for the barrier. Its prefactor of 1e16 per second is assumed, and could be off by two or three powers of ten. Each 0.1 eV of error in the energy is about another, and r²SCAN+rVV10 mostly binds too strongly, so the true rate is probably higher, and may lie outside the range. A reaction may come first.", "150 °C": {"r²SCAN+rVV10": 0, "range_over_the_functionals": [-1, 2]}, "300 °C": {"r²SCAN+rVV10": 4, "range_over_the_functionals": [3, 6]}}, "in_r²SCAN+rVV10": {"geometry": {"about": "A bond here is a distance within 0.4 Å of the sum of two covalent radii, or 0.3 Å with H.", "binding": "Its N is bonded to 1 Ti of the surface.", "bonds_to_the_surface": {"adsorbate N (which had bonds to 2 C) to surface Ti (which had bonds to 5 O)": {"ang": [2.27], "bond_index_ICOBI": [0.32]}}, "height_of_its_lowest_N_over_the_outermost_O_ang": 1.45, "angles_free_and_adsorbed_deg": {"at its bonded N": [[117.1], [118.7]]}, "largest_move_in_the_slab_but_for_H_ang": {"Ti": 0.17}, "shortest_distance_to_its_periodic_images_ang": 6.66}, "parts_of_the_energy_eV": {"straining_the_slab": 0.25, "straining_the_adsorbate": 0.02, "joining_the_two_in_those_shapes": -1.62}, "rVV10's_term_within_the_whole_eV": -0.3, "bader_charges_e": {"net_on_the_adsorbate's_atoms": 0.1, "at_its_closest_bonds_before_and_after": {"adsorbate N (which had bonds to 2 C)": [-1.24, -1.33], "surface Ti (which had bonds to 5 O)": [2.29, 2.33]}}, "dipole_of_the_free_adsorbate_debye": 2.27, "shift_of_the_vacuum_level_on_adsorption_eV": -1.19, "structure": {"about": "In Å, from the slab's nearest atom, with z along the outward normal.", "cell_ang": [[11.325, 0.0, 0.0], [0.0, 10.247, 0.0], [0.0, 0.0, 34.0]], "adsorbate": ["C 2.96 2.05 4.02", "C 2.08 1.28 3.28", "C 1.73 1.71 2.00", "N 2.22 2.84 1.47", "C 3.06 3.58 2.20", "C 3.46 3.22 3.47", "H 3.25 1.74 5.02", "H 1.66 0.36 3.66", "H 1.06 1.13 1.38", "H 3.43 4.49 1.73", "H 4.15 3.85 4.02"], "nearest_atoms_of_the_slab": ["O 0.00 0.00 0.00", "Ti 1.90 3.50 -0.68", "O 1.91 5.19 0.07", "O 3.84 3.04 -0.71", "O 5.67 5.11 0.03", "O 1.91 1.58 -1.37", "O 0.01 3.00 -0.59", "Ti 0.02 1.18 -1.43", "O 3.80 0.02 0.01", "Ti 5.71 3.52 -0.87", "Ti 3.80 1.20 -1.42", "Ti 0.03 -1.61 -0.87", "O 3.80 6.70 -1.38", "O 1.91 -2.09 -0.63", "Ti 1.91 6.28 -1.38"]}}, "orbital_levels_from_the_vacuum_eV": {"about": "A thin slab's edges differ from a thick crystal's, and may be those of either face. An empty level within 1.2 eV of the vacuum is left out.", "r²SCAN+rVV10": {"clean_slab_over_the_whole_zone": {"highest_filled": -7.73, "lowest_empty": -4.96}, "free_adsorbate": {"highest_filled": -6.22, "lowest_empty": -1.66}, "clean_slab_on_the_mesh": {"highest_filled": -7.85, "lowest_empty": -4.96}, "with_the_adsorbate_on_the_mesh": {"highest_filled": -6.67, "lowest_empty": -3.78, "shares_of_those_on_the_adsorbate": [0.0, 0.0]}}, "HSE06": {"clean_slab_over_the_whole_zone": {"highest_filled": -8.46, "lowest_empty": -4.55}, "free_adsorbate": {"highest_filled": -7.09, "lowest_empty": -1.31}, "clean_slab_on_the_mesh": {"highest_filled": -8.58, "lowest_empty": -4.55}, "with_the_adsorbate_on_the_mesh": {"highest_filled": -7.3, "lowest_empty": -3.38, "shares_of_those_on_the_adsorbate": [0.92, 0.0]}}}, "runs_below": "They are those on the slab with its adsorbate, and any that ran out of memory. The references' had like inputs, and are left out with their warnings. The first steps were stopped after six on purpose, which the DFT code can call a failure.", "run_times": ["relaxations with a learned potential, and not DFT (155 atoms): 23 s on one shared H100.", "search for poses with the learned potential PET-MAD-S 1.6.0 and D3 (155 atoms): 2,332 s on 16 vCPUs (AMD EPYC).", "r²SCAN+rVV10 first steps from several poses in the DFT code, 3 runs (155 atoms): 282 to 585 s each on 8 vCPUs (AMD EPYC).", "r²SCAN+rVV10 relaxation, 4 runs (155 atoms): 61 to 631 s each on 8 vCPUs (AMD EPYC).", "r²SCAN+rVV10 single point, 2 runs (155 atoms): 639 to 772 s each on 8 vCPUs (Intel Xeon).", "rev-vdW-DF2 and RPBE single points (155 atoms): 78 s on 8 vCPUs (AMD EPYC).", "HSE06 single point (155 atoms): 19 s on one H200.", "ωB97M-V single point (155 atoms): 36 s on one H200."]}